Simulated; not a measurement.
{"formula": "BaTa3Se6", "space_group": "P6_3/mcm", "property": "band gap", "method": {"name": "HSE06, without phonons or spin–orbit coupling, but for the values that name the coupling", "program": "dft", "known_error": "In our tests HSE06 closed several narrow gaps, of up to 0.3 eV, and an optical one of 0.75 eV. A zero can also be false where the real crystal has a lower symmetry."}, "notes": ["The calculation keeps the crystal's symmetry, so it could miss a gap that needs orbitals or charges to order, or atoms to pair."], "structure": {"cell": {"a": 6.023, "c": 16.471}, "sites": [["Ba", "2b", 0, 0, 0], ["Ta", "2a", 0, 0, 0.25], ["Ta", "4c", "1/3", "2/3", 0.25], ["Se", "12k", 0.3381, 0, 0.1499]], "relaxed_in": "r²SCAN+rVV10", "starting_structure": "a guess, made by putting other elements into another crystal's structure, and relaxing or resizing it with learned potentials"}, "values": {"band_gap_eV": 0.0, "band_gap_with_spin_orbit_eV": 0.0}, "ground_state": {"method": "r²SCAN+rVV10", "program": "dft", "energy_above_hull_meV_per_atom": 0, "band_gap_eV": 0.0, "band_gap_with_spin_orbit_eV": 0.0, "magnetic_order": "none"}, "notes_on_the_results": {"notes": ["When HSE06 is made self-consistent with spin–orbit coupling, there is still no gap."]}, "run_times": {"this_property": ["HSE06 single point with band energies (20 atoms, 50 k-points, bands at 6 k-points): 66 s on 32 vCPUs (Intel Xeon).", "HSE06 single point (20 atoms, 50 k-points): 59 s on 32 vCPUs (Intel Xeon).", "r²SCAN+SOC single point with band energies (20 atoms, 72 k-points, with a search for the band edges over many further k-points): 37 s on 16 vCPUs (Intel Xeon).", "HSE06+SOC single point with band energies (20 atoms, 50 k-points, bands at 1 k-point): 32 min on 8 vCPUs (Intel Xeon).", "r²SCAN single point (20 atoms, 32 k-points): 16 s on 4 vCPUs (Intel Xeon).", "r²SCAN single point (20 atoms, 192 k-points): 7 s on 16 vCPUs (AMD EPYC).", "r²SCAN single point with band energies (20 atoms, 147 k-points, bands at 63 k-points): 31 s on 16 vCPUs (Intel Xeon).", "Together these used 5.7 vCPU-hours."]}}